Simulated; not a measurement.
{"formula": "YAgZn17", "space_group": "R3m", "property": "orbital make-up of the electronic states", "method": {"name": "r²SCAN, with Löwdin's projections of the states", "program": "our DFT code", "known_error": "In our tests on 61 crystals, our DFT code and VASP agreed within 0.05 eV on a centre and 1 point on a share nine times in ten, but another choice of orbitals often changes a share by 10 to 60% of itself, and typically moves a centre by 0.1 eV, or by 0.3 for an early metal's d and 0.7 for a metal's p."}, "notes": ["Our DFT code projects the states on free atoms' orbitals, made orthogonal by Löwdin's method, and our own script averages over energy, so counts and shares are approximate.", "A shell's centre is the mean energy of the middle 80% of its filled states, over all its element's atoms, and its marks are the means around their 10% and 90% points. Its count includes its share of the bonds, so a formally empty shell has one too.", "In our tests against measurement (in arXiv:1505.05245 and arXiv:2007.11150), r²SCAN put the d states of Zn and Cd 1.6 to 3.2 eV too high.", "Energies are from the Fermi level, and states are counted down to −12 eV, or −17 for Y 4d and Zn 3d. A shell may have gaps between its marks, so its centre is a mean and needn't be a level. Weight in a distant band can pull a mark far out, and the centre too.", "Densities of states are of both spins, and are converged to about 5%, except beside narrow peaks and in dips. Those at the Fermi level are averaged over about 0.1 eV, so beside a steep edge they take in its tail.", "The d shell of Y is wide enough to take in part of the neighbours' states, so its weight in the filled states and at the Fermi level can be too high."], "caution": "Some of these results are doubtful; see the notes after them.", "structure": {"cell": {"a": 8.795, "c": 13.113}, "sites": [["Y", "3a", 0, 0, 0.0002], ["Ag", "3a", 0, 0, 0.2536], ["Zn", "3a", 0, 0, 0.565], ["Zn", "3a", 0, 0, 0.763], ["Zn", "9b", 0.1655, 0.8345, 0.1523], ["Zn", "9b", 0.168, 0.832, 0.8416], ["Zn", "9b", 0.1695, 0.8305, 0.5047], ["Zn", "18c", 0.03, 0.3528, 0.3333]], "relaxed_in": "r²SCAN", "starting_structure": "a calculated one from the Alexandria database"}, "values": {"filled_shells": {"Y 4d": {"electrons_per_atom": 3.2, "centre_eV": -2.09, "lower_mark_eV": -6.8, "upper_mark_eV": -0.3}, "Ag 4d": {"electrons_per_atom": 9.9, "centre_eV": -5.01, "lower_mark_eV": -6.0, "upper_mark_eV": -4.2}, "Zn 3d": {"electrons_per_atom": 10.0, "centre_eV": -7.83, "lower_mark_eV": -8.6, "upper_mark_eV": -7.2}}, "states_at_the_fermi_level_per_eV_per_atom": 0.25, "mean_states_per_eV_per_atom_in_ranges_from_the_fermi_level": {"−1.5 to 0 eV": 0.3, "−0.3 to 0 eV": 0.3, "0 to 0.3 eV": 0.21, "0 to 1.5 eV": 0.22}, "shares_at_the_fermi_level_percent": {"Y 4d": 18, "Zn 3d": 2, "Ag 4d": 1, "the rest": 79}, "states_at_the_fermi_level_per_eV_per_atom_of_its_element": {"Y 4d": 0.87, "Ag 4d": 0.037, "Zn 3d": 0.006}}, "ground_state": {"method": "r²SCAN", "program": "our DFT code", "energy_above_hull_meV_per_atom": 34, "magnetic_order": "none"}, "notes_on_the_results": {"notes": ["Within 1.5 eV of the Fermi level the density of states, per eV and atom and averaged over about 0.1 eV, is highest (0.36) at the lower end of that range. Within 1.5 eV of the Fermi level it is lowest (0.18) at +0.60 eV.", "The rest of the states lies in shells that aren't named, such as most elements' outer s, or in no orbital, as between the atoms. At the Fermi level it is so large that the named shells are a poor description. Most metals' empty p shells aren't projected on, so their neighbours' counts and shares take in part of that weight."]}, "run_times": {"this_property": ["Our DFT code, r²SCAN single point with density of states (19 atoms, 6×6×6 k-mesh, 10×10×10 k-mesh for the density of states): 95 s on 16 vCPUs (AMD EPYC)."]}}